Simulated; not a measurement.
{"formula": "AuSnTe4", "space_group": "P2/m", "property": "Bader charges", "method": {"name": "r²SCAN+rVV10, with Bader's analysis of the density", "program": "our DFT code", "known_error": "In our tests on over 100 crystals, our DFT code's and VASP's mean charges of an element differed by 0.01 e in the median, and by about 0.3 e at most, in perchlorates, where our DFT code's match a calculation with all the electrons."}, "notes": ["Sites are numbered by element in the order of the structure's list, and are given only where an element's atoms differ by 0.05 e or more.", "A Bader charge is not an oxidation state: in a salt it's usually smaller, and in an alloy it also counts how the atoms share the space.", "Our own script averages the atoms' charges, and gives any maximum of the density on a bond between two like atoms of a non-metal or metalloid to those atoms.", "Electrons between the atoms, as in an electride, count as an atom's unless the density has a maximum there.", "The values leave out spin–orbit coupling."], "values": {"mean_charges_e": {"Au": -0.22, "Sn": 0.74, "Te": -0.13}, "charges_of_unlike_sites_e": {"Te1": -0.22, "Te2": -0.04}, "mean_basin_volumes_Å3": {"Au": 25.3, "Sn": 23.5, "Te": 35.8}}, "structure": {"cell": {"a": 5.892, "b": 4.083, "c": 8.256, "beta": 104.88}, "sites": [["Au", "1a", 0, 0, 0], ["Sn", "1h", 0.5, 0.5, 0.5], ["Te", "2m", 0.2038, 0, 0.6285], ["Te", "2n", 0.2867, 0.5, 0.1298]], "relaxed_in": "r²SCAN+rVV10", "starting_structure": "a calculated one from the Alexandria database"}, "ground_state": {"method": "r²SCAN+rVV10", "program": "our DFT code", "energy_above_hull_meV_per_atom": 78, "magnetic_order": "none"}, "run_times": {"this_property": ["Our DFT code, r²SCAN+rVV10 single point with Bader charges (6 atoms, 480 k-points): 13 s on 16 vCPUs (AMD EPYC)."]}}